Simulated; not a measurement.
{"material": "AuAl₂ on ZnTe(001)", "family": "semiconductors under one contact", "design": {"semiconductor": "ZnTe", "face": "(001)", "contact": "AuAl2"}, "name": "AuAl₂ on ZnTe(001)", "semiconductor": "ZnTe", "semiconductor_face": "(001)", "contact": "AuAl2", "contact_structure": "fluorite type", "contact_space_group": "Fm-3m", "spin": "none, so any magnetic order is left out", "terminating_element": null, "segregated_element": null, "method": "Periodic cells of alternating semiconductor and contact, each with two interfaces and its own orientation of the contact, which takes the strain. The learned potential PET-MAD chose each cell's endings and arrangement. Our DFT code then relaxed all but the semiconductor's middle in r²SCAN (PAW, 480 eV). A barrier joins r²SCAN's Fermi level to the bulk's HSE06 band edges through the electrostatic potential in that middle, with spin–orbit coupling in the valence edge. It and the interface energy are means of the cell's two interfaces. The interface energy is against the bulk semiconductor and the strained contact, whose strain energy is the learned potential's, at the chemical potentials given, which are in the middle of any range that is left free, and against the pure element for any added atoms. That with no reservoir has each cell at the potentials that favour it least, of those that the two crystals allow. A relaxation has settled once its forces are under 0.12 eV/Å and the next step promises under 0.03 eV, or once they are under 0.35 eV/Å and two steps have gained under 0.03 eV.", "check_against_measurements": {"summary": "The calculated electron barriers were compared with 84 published values, for cleanly laid metals and a few silicides on 16 semiconductors, and their difference between two semiconductors under one contact was 0.42 eV off (root mean square), or 0.38 eV without two partly finished cases. Diamond, SiC, GaN and ZnO were then set aside, as their barriers had been 0.6 to 1.2 eV off in separate checks of changing the contact, and on the other eleven it was 0.30 eV off, against 0.58 eV for predicting none, with barriers that were 0.16 eV too low on average, and nearly 0.4 eV on ZnS, ZnTe and CdTe. The difference between two contacts on one III–V crystal was worse than predicting none, and so was that between two nitrides or other such compounds on Si or Ge. On Ge, counting a later comparison, six of the seven contacts that were calculated under 0.35 eV measure 0.49 to 0.60. The ordered alloys, InAs, GaSb, AlSb, AlP, BP, BAs, BeTe, CdSe, the polar faces of CdS, compound contacts on any of these but Si and Ge, hole barriers, interface energies and the effect of changing the face are unchecked.", "properties": {"electron barrier": {"bar": "missed, with an error in a change of 0.42 eV, against a bar of 0.40 and 1.50 for predicting no change, once two partly finished cases are counted", "least_change_taken_as_resolved": "0.45 eV"}}, "failed": {"a barrier's change between two contacts on one III–V crystal": "an error in a change of 0.22 eV, against a bar of 0.40 and 0.17 for predicting no change", "a barrier's change between two nitrides or other such compounds on Si or Ge": "an error in a change of 0.36 eV, against a bar of 0.40 and 0.26 for predicting no change"}}, "notes": ["every interface is clean and at 0 K; the search lets the outer 3 to 4 Å of each crystal mix, which for a reactive metal can take up most or all of the contact, as that may be only 11 Å thick", "the search is short and can miss the lowest arrangement, and the barriers have no image lowering or band bending", "the k-mesh is shifted to leave out the zone's centre, so states at a band's very edge aren't sampled; a negative barrier means that the Fermi level lies in the band, and its size is rough", "VASP supplied the band edges' small steps from the k-mesh to the true extrema, and the spin–orbit shift"], "caution": "Some of these results are doubtful; see the notes after them.", "electron_barrier_eV": 1.17, "hole_barrier_eV": 0.79, "hse06_band_gap_eV": 1.96, "interface_energy_J_per_m2": 0.82, "interface_energy_with_no_reservoir_J_per_m2": 1.25, "values_are": "means over the cells", "cells_without_a_result": 0, "barrier_standard_error_eV": 0.1, "barrier_standard_error_is": "from the 0.14 eV by which such a contact's cells usually scatter", "chemical_potentials_against_the_elements_eV": {"Zn": -0.57, "Te": -0.57, "Au": -0.73, "Al": -0.36}, "cells": [{"contact_face": "(100)", "contact_strains_percent": [1.7, 1.7], "area_angstrom2": 37.4, "formula": "Al16Au10Te16Zn14", "electron_barrier_eV": 1.25, "hole_barrier_eV": 0.71, "interface_energy_J_per_m2": 0.6, "k_mesh": [4, 4, 1], "largest_force_eV_per_angstrom": 0.062, "relaxation_settled": true, "thickest_mixed_layer_angstrom": 0.0, "contact_atoms": 26, "contact_atoms_over_3.6_angstrom_from_the_semiconductors": 18, "structure_from_the_learned_potential": {"lattice_angstrom": [[4.324, 4.324, 0.0], [-4.324, 4.324, 0.0], [0.002, 0.003, 36.698]], "species": ["Au", "Au", "Al", "Al", "Al", "Al", "Au", "Au", "Te", "Te", "Zn", "Zn", "Te", "Te", "Zn", "Zn", "Te", "Te", "Zn", "Zn", "Te", "Te", "Zn", "Zn", "Te", "Te", "Zn", "Zn", "Te", "Te", "Zn", "Zn", "Te", "Te", "Zn", "Zn", "Te", "Te", "Au", "Au", "Al", "Al", "Al", "Al", "Au", "Au", "Al", "Al", "Al", "Al", "Au", "Au", "Al", "Al", "Al", "Al"], "cartesian_positions_angstrom": [[4.323, 4.331, -14.611], [-0.001, 4.331, -14.611], [0.002, 2.171, -13.177], [0.002, 6.494, -13.177], [2.161, 4.333, -13.159], [-2.163, 4.333, -13.159], [2.165, 2.17, -11.756], [2.165, 6.494, -11.756], [-2.159, 4.329, -9.94], [2.165, 4.329, -9.94], [0.002, 4.325, -8.404], [-4.322, 4.325, -8.404], [0.001, 2.163, -6.886], [0.001, 6.487, -6.886], [2.162, 6.486, -5.35], [2.162, 2.162, -5.35], [-2.162, 4.324, -3.822], [2.162, 4.324, -3.822], [4.324, 4.324, -2.293], [0.0, 4.324, -2.293], [0.0, 2.162, -0.764], [0.0, 6.486, -0.764], [2.162, 6.486, 0.764], [2.162, 2.162, 0.764], [-2.162, 4.324, 2.293], [2.162, 4.324, 2.293], [4.324, 4.324, 3.822], [0.0, 4.324, 3.822], [0.0, 2.162, 5.35], [0.0, 6.486, 5.35], [2.162, 6.485, 6.864], [2.162, 2.161, 6.862], [2.159, 4.321, 8.404], [-2.164, 4.324, 8.405], [-0.004, 0.002, 9.918], [-0.004, 4.325, 9.919], [-0.002, 2.162, 11.452], [-0.007, 6.486, 11.452], [-2.166, 2.167, 13.267], [2.158, 2.167, 13.269], [-0.005, 6.495, 14.671], [-0.005, 2.172, 14.671], [-2.164, 4.33, 14.684], [2.16, 4.33, 14.684], [-0.002, 4.332, 16.125], [-0.002, 0.009, 16.125], [-0.001, 2.172, 17.635], [-0.001, 6.495, 17.635], [-2.166, 4.332, 17.622], [2.158, 4.332, 17.622], [2.162, 2.17, 19.106], [-2.162, 2.17, 19.106], [2.162, 4.333, 20.572], [-2.162, 4.333, 20.572], [-0.002, 6.496, 20.586], [-0.002, 2.172, 20.586]]}, "structure_relaxed_in_r2scan": {"lattice_angstrom": [[4.324, 4.324, 0.0], [-4.324, 4.324, 0.0], [-0.005, 0.005, 36.642]], "species": ["Au", "Au", "Al", "Al", "Al", "Al", "Au", "Au", "Te", "Te", "Zn", "Zn", "Te", "Te", "Zn", "Zn", "Te", "Te", "Zn", "Zn", "Te", "Te", "Zn", "Zn", "Te", "Te", "Zn", "Zn", "Te", "Te", "Zn", "Zn", "Te", "Te", "Zn", "Zn", "Te", "Te", "Au", "Au", "Al", "Al", "Al", "Al", "Au", "Au", "Al", "Al", "Al", "Al", "Au", "Au", "Al", "Al", "Al", "Al"], "cartesian_positions_angstrom": [[4.325, 4.329, -14.583], [0.001, 4.329, -14.583], [0.0, 2.168, -13.147], [0.0, 6.491, -13.147], [2.163, 4.33, -13.158], [-2.161, 4.33, -13.158], [2.162, 2.167, -11.723], [2.162, 6.491, -11.723], [-2.161, 4.328, -9.932], [2.163, 4.328, -9.932], [0.001, 4.326, -8.413], [-4.323, 4.326, -8.412], [0.0, 2.164, -6.877], [0.0, 6.487, -6.877], [2.162, 6.486, -5.35], [2.162, 2.162, -5.35], [-2.162, 4.324, -3.822], [2.162, 4.324, -3.822], [4.324, 4.324, -2.293], [0.0, 4.324, -2.293], [0.0, 2.162, -0.764], [0.0, 6.486, -0.764], [2.162, 6.486, 0.764], [2.162, 2.162, 0.764], [-2.162, 4.324, 2.293], [2.162, 4.324, 2.293], [4.324, 4.324, 3.822], [0.0, 4.324, 3.822], [0.0, 2.162, 5.35], [0.0, 6.486, 5.35], [2.162, 6.487, 6.877], [2.162, 2.163, 6.877], [2.159, 4.325, 8.403], [-2.165, 4.326, 8.403], [-0.004, 0.004, 9.938], [-0.004, 4.328, 9.939], [-0.004, 2.166, 11.46], [-0.004, 6.49, 11.46], [-2.166, 2.172, 13.252], [2.158, 2.172, 13.252], [-0.004, 6.495, 14.688], [-0.004, 2.171, 14.688], [-2.166, 4.334, 14.678], [2.158, 4.333, 14.678], [-0.004, 4.334, 16.117], [-0.004, 0.01, 16.117], [-0.004, 2.172, 17.601], [-0.004, 6.496, 17.601], [-2.166, 4.334, 17.581], [2.158, 4.334, 17.581], [2.158, 2.173, 19.089], [-2.166, 2.173, 19.089], [2.159, 4.335, 20.577], [-2.165, 4.335, 20.577], [-0.003, 6.496, 20.597], [-0.004, 2.172, 20.597]]}}, {"contact_face": "(100)", "contact_strains_percent": [1.7, 1.7], "area_angstrom2": 93.5, "formula": "Al45Au23Te46Zn40", "electron_barrier_eV": 1.1, "hole_barrier_eV": 0.86, "interface_energy_J_per_m2": 1.03, "k_mesh": [4, 4, 1], "largest_force_eV_per_angstrom": 0.114, "relaxation_settled": true, "thickest_mixed_layer_angstrom": 0.1, "contact_atoms": 68, "contact_atoms_over_3.6_angstrom_from_the_semiconductors": 49, "structure_from_the_learned_potential": {"lattice_angstrom": [[4.324, 8.647, 0.0], [-8.647, 4.324, 0.0], [0.498, 2.116, 41.453]], "species": ["Au", "Au", "Au", "Au", "Au", "Al", "Al", "Al", "Al", "Al", "Al", "Al", "Al", "Al", "Al", "Au", "Te", "Au", "Au", "Te", "Te", "Te", "Te", "Te", "Zn", "Zn", "Zn", "Zn", "Zn", "Te", "Te", "Te", "Te", "Te", "Zn", "Zn", "Zn", "Zn", "Zn", "Te", "Te", "Te", "Te", "Te", "Zn", "Zn", "Zn", "Zn", "Zn", "Te", "Te", "Te", "Te", "Te", "Zn", "Zn", "Zn", "Zn", "Zn", "Te", "Te", "Te", "Te", "Te", "Zn", "Zn", "Zn", "Zn", "Zn", "Te", "Te", "Te", "Te", "Te", "Zn", "Zn", "Zn", "Zn", "Zn", "Te", "Te", "Te", "Te", "Te", "Zn", "Zn", "Zn", "Zn", "Zn", "Te", "Te", "Te", "Te", "Te", "Zn", "Zn", "Zn", "Zn", "Zn", "Te", "Te", "Te", "Te", "Te", "Al", "Al", "Al", "Al", "Al", "Au", "Au", "Au", "Au", "Au", "Al", "Al", "Al", "Al", "Al", "Al", "Al", "Al", "Al", "Al", "Au", "Au", "Au", "Au", "Au", "Al", "Al", "Al", "Al", "Al", "Al", "Al", "Al", "Al", "Al", "Au", "Au", "Au", "Au", "Au", "Al", "Al", "Al", "Al", "Al", "Al", "Al", "Al", "Al", "Al"], "cartesian_positions_angstrom": [[-6.325, 8.182, -17.986], [-2.867, 10.755, -17.972], [-1.171, 1.318, -17.943], [-3.657, 4.754, -17.946], [-0.294, 7.345, -17.894], [-5.378, 3.364, -16.71], [-4.282, 12.457, -16.65], [-4.954, 6.504, -16.615], [0.557, 2.657, -16.572], [1.481, 8.594, -16.529], [1.038, 5.609, -16.522], [-4.61, 9.48, -16.542], [-1.723, 8.962, -16.482], [-2.303, 3.125, -16.476], [-1.965, 6.029, -16.362], [2.752, 6.918, -15.123], [-6.749, 4.991, -15.084], [-3.449, 7.767, -14.996], [-0.558, 4.332, -14.949], [0.166, 10.374, -14.864], [0.032, 6.555, -13.231], [-4.23, 10.204, -13.139], [-0.196, 2.286, -13.019], [-4.19, 6.053, -12.966], [-6.49, 6.647, -11.713], [2.158, 6.275, -11.694], [-2.065, 6.51, -11.559], [-2.697, 10.865, -11.169], [-1.717, 2.236, -11.013], [2.165, 8.528, -10.037], [-6.516, 4.451, -10.015], [-6.486, 8.625, -9.93], [-2.113, 8.638, -9.942], [-2.17, 4.445, -9.816], [4.301, 8.634, -8.428], [-4.314, 8.639, -8.42], [0.059, 8.655, -8.413], [-4.388, 4.335, -8.385], [0.034, 4.326, -8.354], [0.001, 10.811, -6.895], [-4.333, 6.496, -6.875], [-4.318, 10.804, -6.895], [-0.003, 2.141, -6.882], [0.008, 6.505, -6.871], [2.162, 6.486, -5.35], [-2.162, 2.162, -5.35], [-2.162, 6.486, -5.35], [-2.162, 10.809, -5.35], [-6.486, 6.486, -5.35], [2.162, 8.647, -3.822], [-2.162, 4.324, -3.822], [-2.162, 8.647, -3.822], [-6.486, 4.324, -3.822], [-6.486, 8.647, -3.822], [-4.324, 8.647, -2.293], [0.0, 0.0, -2.293], [0.0, 4.324, -2.293], [0.0, 8.647, -2.293], [-4.324, 4.324, -2.293], [-4.324, 10.809, -0.764], [0.0, 2.162, -0.764], [0.0, 6.486, -0.764], [0.0, 10.809, -0.764], [-4.324, 6.486, -0.764], [-2.162, 6.486, 0.764], [-2.162, 10.809, 0.764], [-6.486, 6.486, 0.764], [2.162, 6.486, 0.764], [-2.162, 2.162, 0.764], [-2.162, 8.647, 2.293], [-6.486, 4.324, 2.293], [-6.486, 8.647, 2.293], [2.162, 8.647, 2.293], [-2.162, 4.324, 2.293], [0.0, 4.324, 3.822], [0.0, 8.647, 3.822], [-4.324, 4.324, 3.822], [-4.324, 8.647, 3.822], [-8.647, 4.324, 3.822], [0.0, 6.486, 5.35], [0.0, 10.809, 5.35], [-4.324, 6.486, 5.35], [-4.324, 10.809, 5.35], [0.0, 2.162, 5.35], [-6.492, 6.472, 6.884], [2.163, 6.486, 6.855], [-2.15, 2.134, 6.865], [-2.166, 6.485, 6.855], [-2.164, 10.829, 6.871], [-2.079, 4.313, 8.365], [-2.237, 8.653, 8.381], [2.174, 4.342, 8.398], [2.126, 8.617, 8.422], [-6.525, 4.319, 8.454], [-4.271, 4.346, 9.838], [-0.095, 8.574, 9.874], [0.072, 4.495, 9.948], [4.258, 8.565, 10.003], [-4.392, 8.707, 9.995], [-3.825, 6.475, 11.266], [-0.024, 10.77, 11.347], [-0.165, 2.26, 11.384], [0.021, 6.581, 11.637], [-4.266, 10.773, 11.672], [-2.29, 2.154, 13.128], [2.183, 7.183, 13.107], [-6.004, 3.068, 13.29], [-4.943, 5.576, 13.383], [-7.596, 5.382, 13.455], [3.158, 8.974, 14.544], [-0.004, 6.398, 14.565], [-3.552, 3.844, 14.599], [-6.282, 7.141, 14.877], [-2.751, 9.956, 14.839], [-1.838, 5.15, 15.982], [-1.474, 8.049, 15.988], [-4.525, 8.578, 16.067], [-4.174, 11.656, 16.068], [1.128, 4.679, 16.076], [-2.359, 2.107, 16.056], [-0.955, 11.233, 16.051], [1.541, 7.706, 16.089], [0.484, 1.622, 16.12], [-4.8, 5.497, 16.152], [0.199, 9.432, 17.497], [-6.685, 4.27, 17.494], [-0.653, 3.42, 17.565], [-3.171, 6.854, 17.569], [2.812, 5.999, 17.594], [-1.075, 11.182, 19.012], [0.659, 1.668, 19.032], [-1.917, 5.131, 19.047], [-4.511, 8.579, 19.01], [1.516, 7.745, 19.049], [-1.481, 8.158, 19.034], [-4.086, 11.629, 19.03], [-2.389, 2.092, 19.023], [-4.95, 5.555, 19.027], [1.088, 4.694, 19.042], [-3.668, 3.821, 20.508], [-6.247, 7.282, 20.504], [-0.19, 6.437, 20.523], [-2.787, 9.883, 20.496], [3.251, 9.034, 20.519], [-4.944, 5.559, 21.955], [1.085, 4.677, 21.97], [-1.476, 8.177, 22.002], [-4.101, 11.603, 21.96], [-2.393, 2.106, 22.002], [-1.059, 11.158, 21.988], [0.661, 1.683, 21.976], [-1.934, 5.134, 21.975], [-4.504, 8.564, 21.955], [1.516, 7.748, 22.008]]}, "structure_relaxed_in_r2scan": {"lattice_angstrom": [[4.324, 8.647, 0.0], [-8.647, 4.324, 0.0], [0.525, 2.126, 41.421]], "species": ["Au", "Au", "Au", "Au", "Au", "Al", "Al", "Al", "Al", "Al", "Al", "Al", "Al", "Al", "Al", "Au", "Te", "Au", "Au", "Te", "Te", "Te", "Te", "Te", "Zn", "Zn", "Zn", "Zn", "Zn", "Te", "Te", "Te", "Te", "Te", "Zn", "Zn", "Zn", "Zn", "Zn", "Te", "Te", "Te", "Te", "Te", "Zn", "Zn", "Zn", "Zn", "Zn", "Te", "Te", "Te", "Te", "Te", "Zn", "Zn", "Zn", "Zn", "Zn", "Te", "Te", "Te", "Te", "Te", "Zn", "Zn", "Zn", "Zn", "Zn", "Te", "Te", "Te", "Te", "Te", "Zn", "Zn", "Zn", "Zn", "Zn", "Te", "Te", "Te", "Te", "Te", "Zn", "Zn", "Zn", "Zn", "Zn", "Te", "Te", "Te", "Te", "Te", "Zn", "Zn", "Zn", "Zn", "Zn", "Te", "Te", "Te", "Te", "Te", "Al", "Al", "Al", "Al", "Al", "Au", "Au", "Au", "Au", "Au", "Al", "Al", "Al", "Al", "Al", "Al", "Al", "Al", "Al", "Al", "Au", "Au", "Au", "Au", "Au", "Al", "Al", "Al", "Al", "Al", "Al", "Al", "Al", "Al", "Al", "Au", "Au", "Au", "Au", "Au", "Al", "Al", "Al", "Al", "Al", "Al", "Al", "Al", "Al", "Al"], "cartesian_positions_angstrom": [[-6.315, 8.22, -17.992], [-2.873, 10.757, -17.979], [-1.167, 1.326, -17.948], [-3.674, 4.772, -17.962], [-0.283, 7.344, -17.931], [-5.381, 3.351, -16.703], [-4.266, 12.471, -16.666], [-4.959, 6.512, -16.608], [0.554, 2.676, -16.566], [1.468, 8.603, -16.549], [1.039, 5.636, -16.526], [-4.571, 9.482, -16.55], [-1.7, 8.953, -16.506], [-2.293, 3.154, -16.477], [-1.951, 6.022, -16.394], [2.765, 6.957, -15.119], [-6.754, 4.97, -15.086], [-3.404, 7.747, -15.02], [-0.539, 4.354, -14.958], [0.185, 10.373, -14.856], [0.009, 6.54, -13.197], [-4.279, 10.197, -13.123], [-0.191, 2.274, -13.014], [-4.19, 6.047, -12.966], [-6.484, 6.657, -11.734], [2.124, 6.253, -11.674], [-2.076, 6.499, -11.552], [-2.689, 10.859, -11.198], [-1.714, 2.245, -11.008], [2.155, 8.532, -10.028], [-6.519, 4.437, -10.027], [-6.492, 8.609, -9.913], [-2.122, 8.641, -9.945], [-2.174, 4.444, -9.798], [4.301, 8.63, -8.446], [-4.314, 8.634, -8.426], [0.048, 8.656, -8.419], [-4.401, 4.324, -8.393], [0.028, 4.319, -8.347], [-0.002, 10.808, -6.886], [-4.336, 6.492, -6.871], [-4.317, 10.805, -6.892], [-0.005, 2.129, -6.873], [0.01, 6.504, -6.865], [2.162, 6.486, -5.35], [-2.162, 2.162, -5.35], [-2.162, 6.486, -5.35], [-2.162, 10.809, -5.35], [-6.486, 6.486, -5.35], [2.162, 8.647, -3.822], [-2.162, 4.324, -3.822], [-2.162, 8.647, -3.822], [-6.486, 4.324, -3.822], [-6.486, 8.647, -3.822], [-4.324, 8.647, -2.293], [0.0, 0.0, -2.293], [0.0, 4.324, -2.293], [0.0, 8.647, -2.293], [-4.324, 4.324, -2.293], [-4.324, 10.809, -0.764], [0.0, 2.162, -0.764], [0.0, 6.486, -0.764], [0.0, 10.809, -0.764], [-4.324, 6.486, -0.764], [-2.162, 6.486, 0.764], [-2.162, 10.809, 0.764], [-6.486, 6.486, 0.764], [2.162, 6.486, 0.764], [-2.162, 2.162, 0.764], [-2.162, 8.647, 2.293], [-6.486, 4.324, 2.293], [-6.486, 8.647, 2.293], [2.162, 8.647, 2.293], [-2.162, 4.324, 2.293], [0.0, 4.324, 3.822], [0.0, 8.647, 3.822], [-4.324, 4.324, 3.822], [-4.324, 8.647, 3.822], [-8.647, 4.324, 3.822], [0.0, 6.486, 5.35], [0.0, 10.809, 5.35], [-4.324, 6.486, 5.35], [-4.324, 10.809, 5.35], [0.0, 2.162, 5.35], [-6.492, 6.462, 6.897], [2.162, 6.482, 6.862], [-2.149, 2.138, 6.878], [-2.167, 6.482, 6.868], [-2.161, 10.831, 6.887], [-2.076, 4.317, 8.372], [-2.232, 8.65, 8.384], [2.175, 4.336, 8.401], [2.123, 8.613, 8.413], [-6.523, 4.319, 8.468], [-4.259, 4.347, 9.853], [-0.092, 8.553, 9.885], [0.084, 4.507, 9.966], [4.242, 8.561, 10.002], [-4.389, 8.688, 10.001], [-3.814, 6.469, 11.291], [-0.047, 10.756, 11.351], [-0.202, 2.258, 11.377], [0.026, 6.575, 11.653], [-4.284, 10.77, 11.665], [-2.304, 2.11, 13.128], [2.163, 7.212, 13.13], [-6.048, 3.045, 13.273], [-4.974, 5.542, 13.364], [-7.622, 5.39, 13.427], [3.163, 8.981, 14.592], [-0.034, 6.378, 14.634], [-3.589, 3.815, 14.641], [-6.263, 7.156, 14.835], [-2.773, 9.931, 14.818], [-1.884, 5.142, 16.031], [-1.479, 8.063, 16.023], [-4.538, 8.569, 16.084], [-4.156, 11.668, 16.099], [1.172, 4.668, 16.084], [-2.36, 2.101, 16.08], [-0.995, 11.204, 16.073], [1.554, 7.69, 16.104], [0.505, 1.63, 16.126], [-4.822, 5.513, 16.162], [0.208, 9.427, 17.513], [-6.68, 4.279, 17.505], [-0.637, 3.422, 17.562], [-3.176, 6.848, 17.593], [2.832, 6.002, 17.616], [-1.052, 11.211, 18.997], [0.692, 1.673, 19.015], [-1.898, 5.128, 19.03], [-4.497, 8.581, 18.993], [1.538, 7.756, 19.019], [-1.468, 8.152, 19.016], [-4.068, 11.632, 19.013], [-2.389, 2.107, 19.001], [-4.961, 5.565, 19.022], [1.089, 4.706, 19.009], [-3.663, 3.844, 20.499], [-6.239, 7.304, 20.488], [-0.162, 6.437, 20.509], [-2.761, 9.892, 20.459], [3.257, 9.062, 20.48], [-4.933, 5.58, 21.948], [1.108, 4.689, 21.969], [-1.443, 8.187, 21.98], [-4.066, 11.647, 21.925], [-2.362, 2.14, 21.978], [-1.051, 11.168, 21.968], [0.67, 1.684, 21.95], [-1.924, 5.152, 21.969], [-4.469, 8.593, 21.934], [1.537, 7.774, 21.976]]}}], "notes_on_the_results": {"notes": ["in cells 1 and 2 the two interfaces together are rich in the semiconductor's anions, as the search could choose among a face's endings and add atoms; a real contact with fewer to draw on could have another barrier", "the search could add or remove atoms at the chemical potentials given, as if from a reservoir, and the interface energy includes what that gained; had the two crystals been their only source, with pure elements left over, the same cells would give 1.25 J/m², or less if those elements reacted in turn", "the calculated gap is 0.2 to 0.4 eV narrower than the measured one"]}, "run_times": ["structure search with the learned potential PET-MAD, 3 runs (56 to 154 atoms): 317 to 1,026 s each on 16 vCPUs (AMD EPYC).", "r²SCAN relaxation in our DFT code, 2 runs (56 to 154 atoms): 71 to 342 s each on 16 vCPUs (AMD EPYC, Intel Xeon).", "r²SCAN single point in our DFT code (56 atoms): 97 s on 16 vCPUs (AMD EPYC).", "r²SCAN single point in our DFT code (154 atoms): 337 s on 60 vCPUs (AMD EPYC)."]}